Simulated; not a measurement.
{"series": "elimination from an adsorbed fragment, as the crystal changes (reaction: SiCl₃* + H* → SiCl₂* + HCl(g); face: (001)-2×1; cover of the other sites: H; site: the two atoms of one dimer)", "what_changes": "the crystal", "about": "These values are gathered from the members' own records, and the series may have further members that aren't given here. A pair of members is compared in the methods that have both. The methods disagree on it if two put it in opposite orders, each by more than any stated margin, and it's otherwise too close to tell if one is within that margin. Signs are counted likewise. A percentage is null where the mean size is within the margin. Agreement between methods doesn't show that they're right.", "quantities": [{"quantity": "the barrier from the lowest earlier minimum on the surface to the saddle, in eV", "methods_and_checks": ["Plane-wave PAW DFT on slabs in the DFT code, with no zero-point terms. A learned potential proposed the structures, r²SCAN+rVV10 converged them, and any other method is a single point on those. This sort of step hasn't been checked against measurements. Where 17 of our saddles' energies from the gas were set against experiments, mostly for small molecules on silicon and metals, r²SCAN+rVV10 was off by 0.38 eV on average (70% of their mean size), and too low in 16. On the same structures the error was 0.30 eV (55%) in rev-vdW-DF2, 0.28 eV (51%) in RPBE. RPBE has no dispersion term, so can put a state that dispersion binds, as it does a large adsorbed molecule, far too high. The methods' agreement is therefore also counted without it. A value “on a cluster” is a hybrid's on the slab, corrected to the named method on a cluster that is cut from it, and so isn't independent of that hybrid's."], "members": [{"member": "Ge, at the two atoms of one dimer (Ge–SiCl₃ and Ge–H)", "r²SCAN+rVV10": 2.8, "CCSD(T) on a cluster": 3.12, "HSE06-D3(BJ)": 2.78, "rev-vdW-DF2": 2.4, "RPBE": 2.25, "ωB97M-V": 3.12}, {"member": "Si, at the two atoms of one dimer (Si–SiCl₃ and Si–H)", "r²SCAN+rVV10": 2.89, "CCSD(T) on a cluster": 3.33, "HSE06-D3(BJ)": 2.97, "rev-vdW-DF2": 2.75, "RPBE": 2.68, "ωB97M-V": 3.32}], "agreement": {"margin": 0.03, "all methods but CCSD(T) on a cluster and RPBE": {"on_each_member's_sign": {"agree": 2, "disagree": 0}, "on_each_pair's_order": {"agree": 1, "disagree": 0}}, "all methods": {"on_each_member's_sign": {"agree": 2, "disagree": 0}, "on_each_pair's_order": {"agree": 1, "disagree": 0}}, "HSE06-D3(BJ) against r²SCAN+rVV10": {"on_each_member's_sign": {"agree": 2, "disagree": 0}, "on_each_pair's_order": {"agree": 1, "disagree": 0}, "mean_difference": 0.03, "mean_absolute_difference_as_percent_of_the_mean_size": 1.8, "mean_absolute_difference_in_changes_between_members_as_percent_of_their_mean_size": 111.1}, "rev-vdW-DF2 against r²SCAN+rVV10": {"on_each_member's_sign": {"agree": 2, "disagree": 0}, "on_each_pair's_order": {"agree": 1, "disagree": 0}, "mean_difference": -0.27, "mean_absolute_difference_as_percent_of_the_mean_size": 9.5, "mean_absolute_difference_in_changes_between_members_as_percent_of_their_mean_size": 288.9}, "ωB97M-V against r²SCAN+rVV10": {"on_each_member's_sign": {"agree": 2, "disagree": 0}, "on_each_pair's_order": {"agree": 1, "disagree": 0}, "mean_difference": 0.375, "mean_absolute_difference_as_percent_of_the_mean_size": 13.2, "mean_absolute_difference_in_changes_between_members_as_percent_of_their_mean_size": 122.2}, "CCSD(T) on a cluster against r²SCAN+rVV10": {"on_each_member's_sign": {"agree": 2, "disagree": 0}, "on_each_pair's_order": {"agree": 1, "disagree": 0}, "mean_difference": 0.38, "mean_absolute_difference_as_percent_of_the_mean_size": 13.4, "mean_absolute_difference_in_changes_between_members_as_percent_of_their_mean_size": 133.3}, "RPBE against r²SCAN+rVV10": {"on_each_member's_sign": {"agree": 2, "disagree": 0}, "on_each_pair's_order": {"agree": 1, "disagree": 0}, "mean_difference": -0.38, "mean_absolute_difference_as_percent_of_the_mean_size": 13.4, "mean_absolute_difference_in_changes_between_members_as_percent_of_their_mean_size": 377.8}}}, {"quantity": "the largest rise on the whole way from the reactants to the products, any desorption included, in eV", "methods_and_checks": ["Plane-wave PAW DFT on slabs in the DFT code, with no zero-point terms. A learned potential proposed the structures, r²SCAN+rVV10 converged them, and any other method is a single point on those. This sort of step hasn't been checked against measurements. Where 17 of our saddles' energies from the gas were set against experiments, mostly for small molecules on silicon and metals, r²SCAN+rVV10 was off by 0.38 eV on average (70% of their mean size), and too low in 16. On the same structures the error was 0.30 eV (55%) in rev-vdW-DF2, 0.28 eV (51%) in RPBE. RPBE has no dispersion term, so can put a state that dispersion binds, as it does a large adsorbed molecule, far too high. The methods' agreement is therefore also counted without it. A value “on a cluster” is a hybrid's on the slab, corrected to the named method on a cluster that is cut from it, and so isn't independent of that hybrid's."], "members": [{"member": "Ge, at the two atoms of one dimer (Ge–SiCl₃ and Ge–H)", "r²SCAN+rVV10": 2.8, "CCSD(T) on a cluster": 3.12, "HSE06-D3(BJ)": 2.78, "rev-vdW-DF2": 2.4, "RPBE": 2.25, "ωB97M-V": 3.12}, {"member": "Si, at the two atoms of one dimer (Si–SiCl₃ and Si–H)", "r²SCAN+rVV10": 2.89, "CCSD(T) on a cluster": 3.33, "HSE06-D3(BJ)": 2.97, "rev-vdW-DF2": 2.75, "RPBE": 2.68, "ωB97M-V": 3.32}], "agreement": {"margin": 0.03, "all methods but CCSD(T) on a cluster and RPBE": {"on_each_member's_sign": {"agree": 2, "disagree": 0}, "on_each_pair's_order": {"agree": 1, "disagree": 0}}, "all methods": {"on_each_member's_sign": {"agree": 2, "disagree": 0}, "on_each_pair's_order": {"agree": 1, "disagree": 0}}, "HSE06-D3(BJ) against r²SCAN+rVV10": {"on_each_member's_sign": {"agree": 2, "disagree": 0}, "on_each_pair's_order": {"agree": 1, "disagree": 0}, "mean_difference": 0.03, "mean_absolute_difference_as_percent_of_the_mean_size": 1.8, "mean_absolute_difference_in_changes_between_members_as_percent_of_their_mean_size": 111.1}, "rev-vdW-DF2 against r²SCAN+rVV10": {"on_each_member's_sign": {"agree": 2, "disagree": 0}, "on_each_pair's_order": {"agree": 1, "disagree": 0}, "mean_difference": -0.27, "mean_absolute_difference_as_percent_of_the_mean_size": 9.5, "mean_absolute_difference_in_changes_between_members_as_percent_of_their_mean_size": 288.9}, "ωB97M-V against r²SCAN+rVV10": {"on_each_member's_sign": {"agree": 2, "disagree": 0}, "on_each_pair's_order": {"agree": 1, "disagree": 0}, "mean_difference": 0.375, "mean_absolute_difference_as_percent_of_the_mean_size": 13.2, "mean_absolute_difference_in_changes_between_members_as_percent_of_their_mean_size": 122.2}, "CCSD(T) on a cluster against r²SCAN+rVV10": {"on_each_member's_sign": {"agree": 2, "disagree": 0}, "on_each_pair's_order": {"agree": 1, "disagree": 0}, "mean_difference": 0.38, "mean_absolute_difference_as_percent_of_the_mean_size": 13.4, "mean_absolute_difference_in_changes_between_members_as_percent_of_their_mean_size": 133.3}, "RPBE against r²SCAN+rVV10": {"on_each_member's_sign": {"agree": 2, "disagree": 0}, "on_each_pair's_order": {"agree": 1, "disagree": 0}, "mean_difference": -0.38, "mean_absolute_difference_as_percent_of_the_mean_size": 13.4, "mean_absolute_difference_in_changes_between_members_as_percent_of_their_mean_size": 377.8}}}, {"quantity": "the reaction energy, in eV", "methods_and_checks": ["Plane-wave PAW DFT on slabs in the DFT code, with no zero-point terms. A learned potential proposed the structures, r²SCAN+rVV10 converged them, and any other method is a single point on those. This sort of step hasn't been checked against measurements. Where 17 of our saddles' energies from the gas were set against experiments, mostly for small molecules on silicon and metals, r²SCAN+rVV10 was off by 0.38 eV on average (70% of their mean size), and too low in 16. On the same structures the error was 0.30 eV (55%) in rev-vdW-DF2, 0.28 eV (51%) in RPBE. RPBE has no dispersion term, so can put a state that dispersion binds, as it does a large adsorbed molecule, far too high. The methods' agreement is therefore also counted without it. A value “on a cluster” is a hybrid's on the slab, corrected to the named method on a cluster that is cut from it, and so isn't independent of that hybrid's."], "members": [{"member": "Ge, at the two atoms of one dimer (Ge–SiCl₃ and Ge–H)", "r²SCAN+rVV10": 2.13, "CCSD(T) on a cluster": 2.21, "HSE06-D3(BJ)": 2.17, "rev-vdW-DF2": 1.94, "RPBE": 1.56, "ωB97M-V": 2.36}, {"member": "Si, at the two atoms of one dimer (Si–SiCl₃ and Si–H)", "r²SCAN+rVV10": 2.35, "CCSD(T) on a cluster": 2.48, "HSE06-D3(BJ)": 2.39, "rev-vdW-DF2": 2.23, "RPBE": 1.79, "ωB97M-V": 2.56}], "agreement": {"margin": 0.03, "all methods but CCSD(T) on a cluster and RPBE": {"on_each_member's_sign": {"agree": 2, "disagree": 0}, "on_each_pair's_order": {"agree": 1, "disagree": 0}}, "all methods": {"on_each_member's_sign": {"agree": 2, "disagree": 0}, "on_each_pair's_order": {"agree": 1, "disagree": 0}}, "HSE06-D3(BJ) against r²SCAN+rVV10": {"on_each_member's_sign": {"agree": 2, "disagree": 0}, "on_each_pair's_order": {"agree": 1, "disagree": 0}, "mean_difference": 0.04, "mean_absolute_difference_as_percent_of_the_mean_size": 1.8, "mean_absolute_difference_in_changes_between_members_as_percent_of_their_mean_size": 0.0}, "rev-vdW-DF2 against r²SCAN+rVV10": {"on_each_member's_sign": {"agree": 2, "disagree": 0}, "on_each_pair's_order": {"agree": 1, "disagree": 0}, "mean_difference": -0.155, "mean_absolute_difference_as_percent_of_the_mean_size": 6.9, "mean_absolute_difference_in_changes_between_members_as_percent_of_their_mean_size": 31.8}, "ωB97M-V against r²SCAN+rVV10": {"on_each_member's_sign": {"agree": 2, "disagree": 0}, "on_each_pair's_order": {"agree": 1, "disagree": 0}, "mean_difference": 0.22, "mean_absolute_difference_as_percent_of_the_mean_size": 9.8, "mean_absolute_difference_in_changes_between_members_as_percent_of_their_mean_size": 9.1}, "CCSD(T) on a cluster against r²SCAN+rVV10": {"on_each_member's_sign": {"agree": 2, "disagree": 0}, "on_each_pair's_order": {"agree": 1, "disagree": 0}, "mean_difference": 0.105, "mean_absolute_difference_as_percent_of_the_mean_size": 4.7, "mean_absolute_difference_in_changes_between_members_as_percent_of_their_mean_size": 22.7}, "RPBE against r²SCAN+rVV10": {"on_each_member's_sign": {"agree": 2, "disagree": 0}, "on_each_pair's_order": {"agree": 1, "disagree": 0}, "mean_difference": -0.565, "mean_absolute_difference_as_percent_of_the_mean_size": 25.2, "mean_absolute_difference_in_changes_between_members_as_percent_of_their_mean_size": 4.5}}}]}